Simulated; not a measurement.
{"title": "C₃H₇* → H* + C₃H₆(g), at the two atoms of one dimer (Ge–C₃H₇ and Ge–H) on otherwise H-covered Si(001)-2×1, with its top layer of Ge", "sort": "β-hydride elimination", "process": "epitaxy on Si from the vapour, or its doping, pretreatment or contamination", "equation": "C₃H₇* → H* + C₃H₆(g)", "surface": "H-covered Si(001)-2×1, with its top layer of Ge: rows of dimers, eight to a cell. Each dangling bond bears H, except at the reacting site. The site is the two atoms of one dimer (Ge and Ge), of which the first bears C₃H₇ and the second H. In the equation, * marks a group on the surface.", "series": [{"series": "β-hydride elimination, as the reaction changes (crystal: Si; face: (001)-2×1; cover of the other sites: H; site: the two atoms of one dimer; other atom's group: H; top layers: with its top layer of Ge)", "what_changes": "the reaction", "here": "C₃H₇* → H* + C₃H₆(g), at the two atoms of one dimer (Ge–C₃H₇ and Ge–H)"}, {"series": "β-hydride elimination, as the top layers change (reaction: C₃H₇* → H* + C₃H₆(g); crystal: Si; face: (001)-2×1; cover of the other sites: H; site: the two atoms of one dimer; other atom's group: H)", "what_changes": "the top layers", "here": "with its top layer of Ge, at the two atoms of one dimer (Ge–C₃H₇ and Ge–H)"}, {"series": "β-hydride elimination, as the cover of the other sites changes (reaction: C₃H₇* → H* + C₃H₆(g); crystal: Si; face: (001)-2×1; other atom's group: H; top layers: with its top layer of Ge; at the two atoms of one dimer (Ge–C₃H₇ and Ge–H))", "what_changes": "the cover of the other sites", "here": "H"}], "method": {"slab": "The slab has 7 atomic layers, and was built at the bulk's r²SCAN+rVV10 lattice constants. Its lowest two layers are held, as is the underside's ending of H. The top's reconstruction and cover were chosen, and weren't tested against others. For this record DFT relaxed all but the 64 held atoms of the slab's 169 (Ge₁₆Si₉₆C₃H₅₄), in a periodic cell of 15.37 by 15.37 Å at 90° (2.36 nm²) that is 27.5 Å high. Any DFT that went into making the slab beforehand, as for its lattice constants, was done in our DFT code, another plane-wave PAW code.", "dft": "Plane-wave PAW DFT in VASP 6.6.1, with a cutoff of 500 eV, the single k-point (0.25, 0.25), Gaussian smearing of 0.02 eV and a dipole correction. Each gas is one molecule in a box, at the same cutoff. The PAW datasets are VASP's C_GW_new, Ge_d, H_GW and Si, whose projectors are applied in real space on slabs. Structures were converged on r²SCAN+rVV10's own forces, to 0.03 eV/Å unless a doubt says otherwise, by our optimiser, in which a learned potential only chooses the next point. Each energy is then a single point from a fresh start, with its total moment held at a whole number. Where a closed shell on a slab had orbitals that polarise easily, or a narrow gap, a start with opposed moments was tried too, and a triplet if that won, if the gap was narrow or, in r²SCAN+rVV10, if one atom had filled and empty levels close together. A molecule with a small gap was tried at other total moments. Other methods began from r²SCAN+rVV10's moments, and on a slab kept an open shell's total. The lowest state is given, and that search can miss a lower one. The values in HSE06-D3(BJ), rev-vdW-DF2 and RPBE are such single points on r²SCAN+rVV10's structures, and not those methods' own minima or saddles. RPBE has no dispersion term, so can put a state that dispersion binds, as it does a large adsorbed molecule, far too high. Short launches in RPBE start each run, seed its spins, and print the charges of r²SCAN+rVV10's orbitals, which they then hold still. Their energies and forces, of which VASP can warn, aren't used.", "search": "Paths were searched with the potential PET-MAD (PET-MAD-S 1.6, learned from r²SCAN without spin), with D3(BJ) added. From 1 choice of reacting atoms it relaxed 106 poses with the bonds half made, tried to climb from 15 of them to saddles, and drove the bonds from 10 other starts, and found 9 paths, repeats included. 3 of the lowest paths were then tried in DFT. A path, or another reaction altogether, may exist.", "zero_point_terms": "They are harmonic, from the vibrations of 15 atoms at and around the reacting bonds, with all the others held. Each is for r²SCAN+rVV10's own states, and needn't suit a method whose value is between others. DFT's are from central differences of 0.03 Å, which soften the turning of an X–H, so that a free H₂'s or HF's reads up to about 200i cm⁻¹. "}, "known_errors": ["Too few measurements were found to check this sort of step. Against 2 barriers to ethylene's leaving from ethyl groups on Si(001), with and without Ge, with zero-point terms added and the lowest of our mechanisms for each, r²SCAN+rVV10 was off by 0.06 eV on average (3% of their mean size), and too high in 1. On the same structures the error was 0.17 eV (9%) in HSE06-D3(BJ), 0.16 eV (8%) in rev-vdW-DF2, 0.59 eV (31%) in RPBE. Both references rest on desorption peaks with an assumed prefactor, and are uncertain by about 15%. These checks, and any counts of repeated searches, are from calculations in our DFT code, another code. On our DFT code's structures for 81 cases, VASP's barriers and energies differed from that code's by a mean 0.016 eV in r²SCAN+rVV10 (1.4% of their mean size), by 0.009 eV or less in HSE06-D3(BJ) and RPBE (under 1%), and by 0.031 eV in rev-vdW-DF2 (3%). In the 38 quickest of 64 cases that were repeated whole, r²SCAN+rVV10's values differed by a median 0.013 eV (1%). But three of those searches ended with another path or site, and had values up to fourfold, or 1.5 eV, apart.", "In 94 random steps of this kind, a second search with two to four times the tries found a path more than 0.1 eV lower, or one with no barrier, in 6, where barriers averaged 1.0 eV. Six slower ones hadn't ended, and neither search can find a mechanism that wasn't among its routes.", "In our DFT code, a finer k-mesh moved barriers and reaction energies by under 0.01 eV on average (under 1%), and by 0.17 eV at most.", "Energies are electronic ones, extrapolated to no smearing, with no zero-point, thermal or entropy terms and no spin–orbit coupling. They hold for this slab and coverage, and the slab's size wasn't varied for this case."], "reacting_bonds": {"where_the_product's_search_began": "the group's β H atom goes to the Ge atom that bore the alkyl", "bonds_to_form": ["H166–Ge11"], "bonds_to_break": ["C161–H166", "Ge11–C160"], "bonds_free_to_break_or_stay": ["Ge11–C161"]}, "outcome": "No path for this step was found, so the barrier is unknown. One search ended thus: “The search hadn't ended after 94 DFT calculations.” The product is the lowest that a separate search with the potential found, relaxed by DFT.", "values": [{"quantity": "barrier", "definition": "No path was found.", "eV": null}, {"quantity": "reaction energy", "definition": "The energy of the products apart less that of the surface before the step. It's negative where the step releases energy.", "eV": {"r²SCAN+rVV10": 1.4, "HSE06-D3(BJ)": 1.51, "rev-vdW-DF2": 1.3, "RPBE": 0.85}, "agreement": "The slab's 3 methods with dispersion agree on the sign, and span 0.21 eV, or 15% of r²SCAN+rVV10's value. RPBE, without dispersion, has the same sign as r²SCAN+rVV10.", "zero_point_term_to_add_eV": {"r²SCAN+rVV10": -0.18}}], "notes": ["HSE06-D3(BJ)'s exact exchange is on VASP's coarser grid (PRECFOCK = Fast). "], "states": {"about": "All of these are r²SCAN+rVV10's, unless a key names another method. An atom's number is its place in the cell, and a bonded neighbour is any atom within about 1.3 times the sum of the covalent radii, which at a saddle can be a mere contact. Energies count from the surface before the step, with any arriving gas far away. Stiff vibrations are the harmonic ones above 1300 cm⁻¹, of the atoms around the reacting bonds alone. A slab's gap and edges are those of the whole thin slab at its k-points, surface states and underside included, so they aren't the material's own. Those points omit Γ, so they can overstate even the slab's gap, and serve only to compare states. Where a molecule has no bound empty level, its LUMO is a state of its box. The dipole is the whole cell's, and is positive where its positive end is on top. Bader's charges are left out where their basins were doubtful, and on a slab with covalent bonds between like atoms, where their signs can mislead. Hirshfeld's are on another scale, and are usually several times smaller. ", "in_order": [{"state": "the surface before the step", "is": "a minimum", "energy_eV": 0.0, "lengths_Å": {"H166–Ge11": 3.13, "C161–H166": 1.1, "Ge11–C160": 1.98, "Ge11–C161": 2.94}, "bonded_neighbours_Å": {"Ge11": "C160 1.98, Si23 2.38, Si27 2.38, Ge12 2.50", "C160": "H169 1.10, H168 1.10, C161 1.52, Ge11 1.98", "C161": "H166 1.10, H167 1.10, C160 1.52, C162 1.52", "H166": "C161 1.10"}, "hirshfeld_charges_e": {"Ge11": 0.11, "C160": -0.13, "C161": -0.07, "H166": 0.03}, "gap_eV": {"r²SCAN+rVV10": 2.0, "HSE06-D3(BJ)": 2.45}, "band_edges_from_the_vacuum_eV": {"r²SCAN+rVV10": {"highest_filled": -5.19, "lowest_empty": -3.18}, "HSE06-D3(BJ)": {"highest_filled": -5.41, "lowest_empty": -2.97}}, "dipole_e_Å": 0.39}, {"state": "the surface after the step", "is": "a minimum", "lengths_Å": {"H166–Ge11": 1.54}, "stiff_vibrations_per_cm": [2063, 2068], "bonded_neighbours_Å": {"Ge11": "H166 1.54, Si23 2.38, Si27 2.38, Ge12 2.49", "H166": "Ge11 1.54"}, "hirshfeld_charges_e": {"Ge11": 0.06, "H166": -0.06}, "gap_eV": {"r²SCAN+rVV10": 2.01, "HSE06-D3(BJ)": 2.45}, "band_edges_from_the_vacuum_eV": {"r²SCAN+rVV10": {"highest_filled": -5.3, "lowest_empty": -3.29}, "HSE06-D3(BJ)": {"highest_filled": -5.52, "lowest_empty": -3.07}}, "dipole_e_Å": 0.24}, {"state": "the leaving gas", "is": "a molecule of C₃H₆", "bonded_neighbours_Å": {"C160": "H168 1.08, H169 1.09, C161 1.33", "C161": "H167 1.09, C160 1.33, C162 1.49"}, "hirshfeld_charges_e": {"C160": -0.11, "C161": -0.03}, "homo_lumo_gap_eV": {"r²SCAN+rVV10": 6.0, "HSE06-D3(BJ)": 6.6}}]}, "structures": {"about": "Positions in Å of the reacting groups and the atoms that hold them, with the vacuum along +z. The slab is periodic in its plane, so two bonded atoms may be printed a cell apart. The minima and saddles are r²SCAN+rVV10's.", "the surface before the step": "Ge11 8.34 7.68 15.07; Ge12 10.84 7.69 15.03; Si23 7.78 5.78 13.75; Si27 7.78 9.60 13.76; C160 7.60 7.67 16.90; C161 8.41 8.48 17.90; C162 7.76 8.53 19.27; H163 8.36 9.11 19.98; H164 6.77 9.00 19.21; H165 7.63 7.53 19.68; H166 9.42 8.04 17.98; H167 8.56 9.50 17.52; H168 6.57 8.06 16.82; H169 7.52 6.62 17.21", "the surface after the step": "Ge11 8.36 7.69 15.04; Ge12 10.85 7.69 15.04; Si23 7.78 5.76 13.76; Si27 7.78 9.61 13.76; H166 7.79 7.69 16.46"}, "run_times": ["relaxations with the learned potential PET-MAD and D3(BJ) (169 atoms): 181 s on 8 vCPUs (AMD EPYC).", "search for the step's paths with the learned potential PET-MAD and D3(BJ) (169 atoms): 1,981 s on 16 vCPUs (AMD EPYC).", "r²SCAN+rVV10 relaxation in VASP, with the learned potential PET-MAD choosing the steps, 2 runs (160 to 169 atoms): 1,451 to 2,337 s each on 32 vCPUs (AMD EPYC).", "r²SCAN+rVV10 single point in VASP, after a rough start in RPBE, 2 runs (160 to 169 atoms): 665 to 750 s each on 32 vCPUs (AMD EPYC).", "r²SCAN+rVV10 search for saddles and their ends in VASP, with the learned potential PET-MAD choosing the steps (169 atoms): 86,480 s on 32 vCPUs (AMD EPYC).", "search for the lowest product with the learned potential PET-MAD and D3(BJ) (169 atoms): 251 s on 16 vCPUs (AMD EPYC).", "r²SCAN+rVV10 relaxation of a molecule in VASP, with the learned potential PET-MAD choosing the steps (9 atoms): 125 s on 8 vCPUs (Intel Xeon).", "r²SCAN+rVV10 single point of a molecule in VASP, after a rough start in RPBE (9 atoms): 109 s on 8 vCPUs (Intel Xeon).", "rev-vdW-DF2 single point of a molecule in VASP, after a rough start in RPBE (9 atoms): 47 s on 8 vCPUs (AMD EPYC).", "RPBE single point of a molecule in VASP, after a rough start in RPBE (9 atoms): 29 s on 8 vCPUs (AMD EPYC).", "HSE06-D3(BJ) single point of a molecule in VASP, after a rough start in RPBE (9 atoms): 37 s on 8 vCPUs (AMD EPYC).", "rev-vdW-DF2 single point in VASP, after a rough start in RPBE, 2 runs (160 to 169 atoms): 820 to 898 s each on 16 vCPUs (AMD EPYC, Intel Xeon).", "RPBE single point in VASP, after a rough start in RPBE, 2 runs (160 to 169 atoms): 443 to 471 s each on 16 vCPUs (Intel Xeon).", "HSE06-D3(BJ) single point in VASP, after a rough start in RPBE, 2 runs (160 to 169 atoms): 2,239 to 2,401 s each on 32 vCPUs (AMD EPYC).", "r²SCAN+rVV10 force constants by finite differences in VASP, 2 runs (160 to 169 atoms): 7,513 to 23,683 s each on 32 vCPUs (AMD EPYC).", "r²SCAN+rVV10 force constants by finite differences in VASP (9 atoms): 1,918 s on 8 vCPUs (AMD EPYC)."]}